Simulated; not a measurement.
{"formula": "CoNi3Rh3", "space_group": "P6_3/m", "property": "orbital make-up of the electronic states", "method": {"name": "r²SCAN, with Löwdin's projections of the states", "program": "our DFT code", "known_error": "In our tests on 61 crystals, our DFT code and VASP agreed within 0.05 eV on a centre and 1 point on a share nine times in ten, but another choice of orbitals often changes a share by 10 to 60% of itself, and typically moves a centre by 0.1 eV, or by 0.3 for an early metal's d and 0.7 for a metal's p."}, "notes": ["Our DFT code projects the states on free atoms' orbitals, made orthogonal by Löwdin's method, and our own script averages over energy, so counts and shares are approximate.", "A shell's centre is the mean energy of the middle 80% of its filled states, over all its element's atoms, and its marks are the means around their 10% and 90% points. Its count includes its share of the bonds, so a formally empty shell has one too.", "Energies are from the Fermi level, and states are counted down to −12 eV. A shell may have gaps between its marks, so its centre is a mean and needn't be a level. Weight in a distant band can pull a mark far out, and the centre too.", "Densities of states are of both spins, and are converged to about 5%, except beside narrow peaks and in dips. Those at the Fermi level are averaged over about 0.1 eV, so beside a steep edge they take in its tail.", "The rest of the states lies in shells that aren't named, such as most elements' outer s, or in no orbital, as between the atoms. Most metals' empty p shells aren't projected on, so their neighbours' counts and shares take in part of that weight.", "The remaining notes are on the crystal's structure and ground state.", "r²SCAN puts the magnetic metals Cr, Fe and Co too low in energy beside many of their compounds, so one that has been made can seem unstable, most of all where that element is among its competing phases.", "r²SCAN can give a metal moments that are too large, or that the real one lacks, and can choose the wrong order."], "caution": "The crystal's structure or ground state is in some doubt; see the notes after the results.", "structure": {"cell": {"a": 6.88, "c": 4.181}, "sites": [["Co", "2c", "1/3", "2/3", 0.25], ["Ni", "6h", 0.0441, 0.2272, 0.25], ["Rh", "6h", 0.4635, 0.373, 0.25]], "relaxed_in": "r²SCAN", "starting_structure": "a calculated one from the Alexandria database"}, "values": {"filled_shells": {"Co 3d": {"electrons_per_atom": 7.6, "centre_eV": -2.86, "lower_mark_eV": -5.0, "upper_mark_eV": -0.7}, "Ni 3d": {"electrons_per_atom": 8.7, "centre_eV": -2.35, "lower_mark_eV": -4.4, "upper_mark_eV": -0.7}, "Rh 4d": {"electrons_per_atom": 8.3, "centre_eV": -3.06, "lower_mark_eV": -5.4, "upper_mark_eV": -0.7}}, "states_at_the_fermi_level_per_eV_per_atom": 0.92, "mean_states_per_eV_per_atom_in_ranges_from_the_fermi_level": {"−1.5 to 0 eV": 1.56, "−0.3 to 0 eV": 0.94, "0 to 0.3 eV": 0.97, "0 to 1.5 eV": 0.9}, "shares_at_the_fermi_level_percent": {"Ni 3d": 51, "Rh 4d": 29, "Co 3d": 12, "the rest": 8}, "states_at_the_fermi_level_per_eV_per_atom_of_its_element": {"Co 3d": 0.77, "Ni 3d": 1.09, "Rh 4d": 0.62}}, "ground_state": {"method": "r²SCAN", "program": "our DFT code", "energy_above_hull_meV_per_atom": 28, "magnetic_order": "ferromagnetic"}, "notes_on_the_results": {"notes": ["Within 1.5 eV of the Fermi level the density of states, per eV and atom and averaged over about 0.1 eV, is highest (2.05) at −1.40 eV. Within 1.5 eV of the Fermi level it is lowest (0.28) at the upper end of that range.", "The remaining notes are on the crystal's structure and ground state.", "The ground state leaves out spin–orbit coupling, which is strong on Rh, and can change or remove the moments, and with them the order and any gap."]}, "run_times": {"this_property": ["Our DFT code, r²SCAN single point with density of states (14 atoms, 324 k-points, 1,936-point k-mesh for the density of states, spin-polarised): 90 s on 16 vCPUs (Intel Xeon)."]}}